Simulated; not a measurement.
{"formula": "Rb2Cr2O7", "space_group": "C2/c", "property": "Seebeck coefficient against doping and temperature", "of": {"carriers": "holes"}, "method": {"name": "Boltzmann equation at a constant relaxation time, on r²SCAN's bands with spin–orbit coupling", "program": "The DFT code and BoltzTraP2 26.3.1", "known_error": "In our only tests with gaps over 1 eV in r²SCAN, on three oxides and TiCoSb, whose gaps reach 2.2 eV, it fell short of all 14 measured coefficients, typically by a third."}, "notes": ["BoltzTraP2 interpolated the bands from 37 k-points that symmetry leaves distinct, and misses further points near the edges by about 2 meV.", "Each mass is that of one parabolic band with as many holes and the same conductivity or Seebeck coefficient.", "The values without an axis are for grains of all orientations side by side. In so low a symmetry the axes are the conductivity's principal ones, which are found anew at each doping and temperature.", "While one sign of carrier conducts, the coefficient depends on how the relaxation time changes with energy, and not on its length. The second set of values has scattering in proportion to the density of states, which in doped crystals missed measurements by more, nearly always falling short, and sometimes had the wrong sign.", "Doping only moves the Fermi level in the static crystal's bands, which is crude at 10²¹ per cm³. Phonon drag and polarons are left out, and whether the crystal can be so doped or so heated isn't calculated.", "The remaining notes are on the crystal's structure and ground state.", "In a chromate or an alkali metal's vanadate, the gap in r²SCAN can be too wide, as four were by 15 to 23% in our tests."], "caution": "Some of these results are doubtful; see the notes after them.", "structure": {"cell": {"a": 13.326, "b": 7.605, "c": 7.712, "beta": 91.57}, "sites": [["Rb", "8f", 0.1461, 0.1453, 0.3516], ["Cr", "8f", 0.101, 0.3289, 0.859], ["O", "4e", 0, 0.5632, 0.25], ["O", "8f", 0.0585, 0.2016, 0.0073], ["O", "8f", 0.1583, 0.2093, 0.7203], ["O", "8f", 0.1763, 0.4737, 0.9397]], "relaxed_in": "r²SCAN", "starting_structure": "a measured one from the Crystallography Open Database"}, "values": {"net_doping_per_cm3": [1e+18, 1e+19, 1e+20, 1e+21], "seebeck_coefficient_microvolt_per_K": {"300 K": [801, 603, 404, 208], "600 K": [849, 651, 452, 253], "900 K": [871, 672, 474, 274]}, "seebeck_coefficient_with_scattering_by_density_of_states_microvolt_per_K": {"300 K": [795, 597, 399, 207], "600 K": [861, 663, 464, 267], "900 K": [887, 689, 491, 292]}, "seebeck_coefficient_by_axis_microvolt_per_K": {"best conducting": {"300 K": [788, 590, 392, 225], "600 K": [852, 654, 455, 255], "900 K": [867, 669, 470, 270]}, "second": {"300 K": [819, 621, 422, 195], "600 K": [848, 650, 451, 253], "900 K": [870, 671, 473, 273]}, "third": {"300 K": [784, 586, 387, 186], "600 K": [838, 640, 441, 243], "900 K": [890, 692, 494, 298]}}, "conductivity_over_relaxation_time_1e18_per_ohm_m_s": {"300 K": [0.0009, 0.009, 0.089, 0.81], "600 K": [0.00057, 0.0057, 0.057, 0.54], "900 K": [0.00044, 0.0044, 0.044, 0.42]}, "conductivity_over_relaxation_time_by_axis_1e18_per_ohm_m_s": {"best conducting": {"300 K": [0.0012, 0.012, 0.12, 1.1], "600 K": [0.00081, 0.0081, 0.08, 0.78], "900 K": [0.00062, 0.0062, 0.062, 0.59]}, "second": {"300 K": [0.0012, 0.012, 0.12, 1.0], "600 K": [0.00072, 0.0072, 0.071, 0.68], "900 K": [0.00055, 0.0055, 0.055, 0.53]}, "third": {"300 K": [0.00034, 0.0034, 0.033, 0.3], "600 K": [0.00019, 0.0019, 0.018, 0.17], "900 K": [0.00014, 0.0014, 0.014, 0.14]}}, "fermi_level_below_the_valence_band_top_eV": {"300 K": [-0.2, -0.14, -0.08, -0.02], "600 K": [-0.44, -0.32, -0.2, -0.08], "900 K": [-0.69, -0.51, -0.33, -0.15]}, "conductivity_mass_in_electron_masses": {"300 K": [31, 31, 32, 35], "600 K": [49, 49, 50, 52], "900 K": [64, 64, 65, 67]}, "seebeck_mass_in_electron_masses": {"300 K": [11, 11, 11, 10], "600 K": [7.8, 7.8, 7.8, 7.5], "900 K": [6.2, 6.2, 6.2, 5.9]}, "highest_power_factor_over_relaxation_time_1e10_W_per_m_K2_s": {"300 K": 3.5, "600 K": 3.5, "900 K": 3.2}, "doping_at_that_power_factor_per_cm3": {"300 K": 1e+21, "600 K": 1e+21, "900 K": 1e+21}, "seebeck_coefficient_at_that_power_factor_microvolt_per_K": {"300 K": 208, "600 K": 253, "900 K": 274}, "gap_of_these_bands_eV": 3.1}, "ground_state": {"method": "r²SCAN", "program": "dft", "energy_above_hull_meV_per_atom": 0, "magnetic_order": "none"}, "notes_on_the_results": {"notes": ["The holes are so heavy that they may hop rather than move in bands, which the calculation assumes.", "The bands have a gap of 3.10 eV, against a gap of 3.11 eV without spin–orbit coupling.", "Within 0.3 eV of their top, the valence bands have maxima at the zone-boundary point k = (0.5, 0.5, 0) (one valley), at the zone-boundary point k = (0.5, 0.5, 0) (one valley, 0.04 eV lower), at a point near k = (0, 0.33, 0.5) (one valley, 0.04 eV lower), at Γ (one valley, 0.14 eV lower) and further off at other points. Here k is in the reciprocal axes of the conventional cell. Valleys with a barrier of under 15 meV between them count as one.", "The highest power factor is sought among the dopings of 10¹⁷ to 10²¹ per cm³ that give the coefficient the carriers' own sign, and leave the Fermi level within 0.5 eV of the gap. At 300, 600 and 900 K it is still rising at one of those limits."]}, "run_times": {"this_property": ["r²SCAN+SOC single point with band energies, 2 runs (22 atoms, 3×3×3 k-mesh): 26 s (bands at 36 k-points) and 37 s (bands at 37 k-points) on 16 vCPUs (AMD EPYC).", "BoltzTraP2, band interpolation and Boltzmann transport (22 atoms, 22 bands, 37 irreducible k-points): 5 s on 4 vCPUs (Intel Xeon).", "BoltzTraP2, band interpolation and search for valleys (22 atoms, 22 bands, 37 irreducible k-points): 2 s on 4 vCPUs (Intel Xeon).", "Together these used 17 vCPU-minutes."]}}